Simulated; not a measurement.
{"formula": "K2Ni(CO3)(PO4)", "space_group": "P2_1/m", "property": "effective masses", "method": {"name": "r²SCAN+U without spin–orbit coupling or phonons, as the bare bands' conductivity masses, averaged over each edge's carriers at 300 K", "program": "The DFT code and BoltzTraP2 26.3.1"}, "notes": ["A carrier's mass is the harmonic mean over directions.", "The distance to the next band is the least at one k-point, among the states within 0.1 eV of the edge.", "The moments are held in their order, which a real crystal may have lost at 300 K. Another order, even of nearly the same energy, can halve or double a heavy mass.", "Values are capped at 50 mₑ. A heavier mass is only rough, and the interpolation's noise can make it far too light.", "These masses can depend strongly on the U, and with the same U two codes differed by a quarter in one of our tests. Real carriers in such a crystal may hop as small polarons, which are left out.", "The remaining notes are on the crystal's structure and ground state.", "In our tests on oxides, the gap in r²SCAN with a U missed measured ones by 0.5 eV on average, and was about as often too wide as too narrow.", "r²SCAN+U can choose the wrong magnetic order, or give one to a crystal that really has none."], "caution": "Some of these results are doubtful; see the notes after them.", "values": {"electron_mass_mₑ": "over 50", "electron_masses_by_direction_mₑ": {"normal to the bc plane": 41, "along c": "over 50", "along b": "over 50"}, "electron_density_of_states_mass_mₑ": 18, "effective_density_of_conduction_states_at_300_K_per_cm3": 1.9e+21, "distance_to_the_next_conduction_band_of_its_spin_eV": 0.02, "hole_mass_mₑ": 14, "hole_masses_by_direction_mₑ": {"along b": 5.9, "along a": 23, "normal to the ab plane": "over 50"}, "hole_density_of_states_mass_mₑ": 11, "effective_density_of_valence_states_at_300_K_per_cm3": 8.6e+20, "distance_to_the_next_valence_band_of_its_spin_eV": 0.01}, "structure": {"cell": {"a": 5.317, "b": 6.919, "c": 9.46, "beta": 91.72}, "sites": [["K", "4f", 0.2542, 0.0312, 0.2456], ["Ni", "2e", 0.2199, 0.25, 0.8588], ["C", "2e", 0.2628, 0.25, 0.6087], ["P", "2e", 0.7226, 0.25, 0.0708], ["O", "2e", 0.0501, 0.25, 0.6726], ["O", "2e", 0.2858, 0.25, 0.4798], ["O", "2e", 0.4363, 0.25, 0.0239], ["O", "2e", 0.4499, 0.25, 0.7008], ["O", "2e", 0.8828, 0.25, 0.9371], ["O", "4f", 0.2288, 0.5675, 0.8401]], "relaxed_in": "r²SCAN+U (U = 2.4 eV on Ni)", "starting_structure": "a calculated one from the Materials Project"}, "ground_state": {"method": "r²SCAN+U", "program": "dft", "energy_above_hull_meV_per_atom": 62, "magnetic_order": "antiferromagnetic"}, "notes_on_the_results": {"notes": ["Electrons: 41.3 mₑ normal to the bc plane, 650 along c and 2100 along b, with a harmonic mean of 110. Their density-of-states mass, with all bands and valleys, is 17.7 mₑ. At the edge's own wavevector, the next band of its spin lies 0.04 eV higher. Among the states within 0.1 eV of the edge, that vertical distance falls to about 0.02 eV.", "Holes: 5.92 mₑ along b, 23.2 along a and over 3600 normal to the ab plane, with a harmonic mean of 14.1. Their density-of-states mass, with all bands and valleys, is 10.6 mₑ. At the edge's own wavevector, the next band of its spin lies 0.12 eV lower. Among the states within 0.1 eV of the edge, that vertical distance falls to about 0.01 eV.", "The gap of these bands, 0.36 eV, is well under HSE06's, 1.48, but HSE06 can overstate the gaps of such compounds, so either may be the nearer.", "The real crystal may be a metal, without these band edges.", "The magnetic cell is twice as large as the crystal's primitive cell. That folds the bands, so the next band can be the same one, brought from another wavevector."], "on_the_method": {"known_error": "We have no test on magnets or on bands as narrow as its electrons' and holes', whose masses depend strongly on the functional and the U, and whose real carriers often hop as small polarons."}}, "run_times": {"this_property": ["r²SCAN+U single point with band energies, 6 runs (48 atoms, 60 k-points, spin-polarised): from 1.8 min (bands at 267 k-points) to 7.7 min (bands at 160 k-points) on 16 vCPUs, summing to 28 min.", "BoltzTraP2, band interpolation and Boltzmann transport (48 atoms, 18 bands, 285 irreducible k-points): 4 s on 4 vCPUs (Intel Xeon).", "Together these used 7.6 vCPU-hours."]}}